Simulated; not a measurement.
{"formula": "TbNpPo4", "space_group": "Imm2", "property": "Bader charges", "method": {"name": "r²SCAN+rVV10, with Bader's analysis of the density", "program": "our DFT code", "known_error": "In our tests on ten compounds of lanthanides with 4f in the core, our DFT code's charge on the lanthanide was 0.03 to 0.08 e higher than VASP's, and no other element's differed by more."}, "notes": ["Sites are numbered by element in the order of the structure's list, and are given only where an element's atoms differ by 0.05 e or more.", "A Bader charge is not an oxidation state: in a salt it's usually smaller, and in an alloy it also counts how the atoms share the space.", "Our own script averages the atoms' charges, and gives any maximum of the density on a bond between two like atoms of a non-metal or metalloid to those atoms.", "Electrons between the atoms, as in an electride, count as an atom's unless the density has a maximum there.", "The values leave out spin–orbit coupling.", "The remaining notes are on the crystal's structure and ground state.", "Nearly all the compounds of Po from which the hull is built are copies of like elements' compounds, so a missing competing phase is likelier than usual.", "Tb is calculated as trivalent, with its 4f electrons held in the core, so their moment and levels are left out. Its PAW file is pslibrary's, regenerated with an added f projector that was set by agreement with VASP.", "A partly filled 5f shell has several states in r²SCAN, and a calculation can end in one that is up to 0.1 eV per atom above the lowest, with another gap and another ranking of the magnetic orders. In our tests, r²SCAN's volumes for metals with moments on uranium, plutonium or americium ran from 6% too small to 15% too large.", "The ground state's moments on neptunium are the spins alone, without the orbital moments that spin–orbit coupling brings. The real moments on neptunium, and their order, may be quite different, and in many such metals they vanish.", "DFT can miss strong correlation in the 5f bands of neptunium, so the real states at the Fermi level may be quite different.", "The ground state's values with spin–orbit coupling are our DFT code's without it, plus the changes that VASP finds in r²SCAN, since our DFT code can't add it with our PAW files that hold 4f electrons in the core.", "r²SCAN+rVV10 can give a metal moments that are too large, or that the real one lacks, and can choose the wrong order."], "caution": "The crystal's structure or ground state is in some doubt; see the notes after the results.", "structure": {"cell": {"a": 4.324, "b": 6.333, "c": 14.701}, "sites": [["Tb", "2a", 0, 0, 0], ["Np", "2a", 0, 0, 0.278], ["Po", "2b", 0, 0.5, 0.3453], ["Po", "2b", 0, 0.5, 0.9369], ["Po", "4d", 0, 0.2521, 0.639]], "relaxed_in": "r²SCAN+rVV10", "starting_structure": "a guess, made by putting other elements into another crystal's structure, with its cell estimated from like compounds, by learned potentials and a fit to DFT's volumes"}, "values": {"mean_charges_e": {"Tb": 1.64, "Np": 1.5, "Po": -0.79}, "charges_of_unlike_sites_e": {"Po1": -0.95, "Po2": -0.91, "Po3": -0.64}, "mean_basin_volumes_Å3": {"Tb": 19.0, "Np": 23.6, "Po": 39.7}}, "ground_state": {"method": "r²SCAN+rVV10", "program": "our DFT code", "energy_above_hull_meV_per_atom": 24, "magnetic_order_without_4f_moments": "ferromagnetic", "kind_of_order_is_decided_in_this_method": false}, "notes_on_the_results": {"notes": ["The remaining notes are on the crystal's structure and ground state.", "One compound that might be among its lowest competing phases, Np₂Po₃ (structure by analogy, space group I-42d, with 40 atoms in its primitive cell), went uncalculated, so the energy above the hull may be too low.", "The magnetic order is undecided, since the lowest states are too close to rank with confidence.", "A distortion to a lower symmetry shifts atoms by up to 0.03 Å, which is averaged out in the structure that is given."]}, "run_times": {"this_property": ["Our DFT code, r²SCAN+rVV10 single point with Bader charges (12 atoms, 225 k-points, spin-polarised): 2.4 min on 16 vCPUs (AMD EPYC)."]}}